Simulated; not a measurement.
{"formula": "TlPuBr5", "space_group": "C2/c", "property": "magnetic ground state among collinear orders", "method": {"name": "r²SCAN+U (U = 1 eV on Pu)", "program": "dft", "known_error": "Our tests don't give its error for the magnetic order of a compound of Np or Pu, and it can choose the wrong order, or give one to a crystal that really has none."}, "notes": ["The moments are spins alone, and a site's is that within a sphere whose radius is about 0.4 of its atom's shortest bond.", "A label such as Br2 counts that element's sites, in the structure's order.", "The values with spin–orbit coupling rest on a further run, with no atom moved and the spins started along c. All the others leave it out. A small change in an actinide's spin doesn't show that the coupling matters little.", "The moments on plutonium are the spins alone, without the orbital moment, which opposes the spin and is usually as large or larger. The real moments on plutonium, and their order, may be quite different, or they may vanish. With five 5f electrons plutonium's real moment is about 1 μB at most, and with six it is zero, so a larger spin here doesn't mean a larger real moment."], "caution": "Some of these results are doubtful; see the notes after them.", "structure": {"cell": {"a": 12.408, "b": 8.431, "c": 11.226, "beta": 112.41}, "sites": [["Tl", "4e", 0, 0.4805, 0.25], ["Pu", "4a", 0, 0, 0], ["Br", "4e", 0, 0.0753, 0.25], ["Br", "8f", 0.094, 0.2967, 1.0131], ["Br", "8f", 0.2161, 0.1206, 0.6231]], "relaxed_in": "r²SCAN+U (U = 1 eV on Pu)", "starting_structure": "a calculated one from the Alexandria database"}, "values": {"magnetic_order": "antiferromagnetic", "kind_of_order_is_decided_in_this_method": true, "net_moment_μB_per_formula_unit": 0.0, "site_moments_μB": {"Pu": [4.05, -4.05], "Br2": [0.05, -0.05], "Br3": [0.06, -0.06]}, "with_spin_orbit": {"sizes_of_spin_moments_μB": {"Pu": 3.83}}, "without_it_on_the_same_k_points": {"sizes_of_spin_moments_μB": {"Pu": 4.05}}, "list_of_orders": [{"order": "spins opposed in all of the Pu–Pu pairs at 5.61 Å and all at 7.50 Å", "energy_meV_per_magnetic_atom": -1.2}, {"order": "the ground state's order (spins opposed in all of the Pu–Pu pairs at 5.61 Å and none at 7.50 Å)", "energy_meV_per_magnetic_atom": -1.0}, {"order": "spins opposed in half of the Pu–Pu pairs at 5.61 Å and none at 7.50 Å", "energy_meV_per_magnetic_atom": -0.4}, {"order": "spins opposed in half of the Pu–Pu pairs at 5.61 Å and all at 7.50 Å", "energy_meV_per_magnetic_atom": -0.2}, {"order": "parallel spins", "energy_meV_per_magnetic_atom": 0}]}, "ground_state": {"method": "r²SCAN+U", "program": "dft", "energy_above_hull_meV_per_atom": 70}, "notes_on_the_results": {"notes": ["By their coarse meshes of k-points, the list's energies can be several meV off.", "Spins are opposed in all of the Pu–Pu pairs at 5.61 Å and in none at 7.50 Å. The spins form alternating (001) layers, 5.2 Å apart. The pairs that Br bridges at over 140° are Pu–Br–Pu at 5.61 Å (155°), all opposed.", "This is the lowest state found from six collinear starts. The list's distances and energies, per Pu, are from rougher runs with fewer k-points, on the structure relaxed from parallel spins. With the full k-points, and relaxed only where that promised a gain, this state lies 1.0 meV per Pu below parallel spins. Relaxing this order promised next to no gain, so its structure is the one to which the parallel start relaxed. The order that is lowest in the list has no final run to set against this one, so the pattern of the opposed spins is in doubt. The list leaves out further states, from +0.5 up.", "The electrons with a U may settle in several states, and this is the lowest that a search found in this cell."]}}